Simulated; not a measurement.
{"formula": "FePd", "space_group": "P4/mmm", "property": "shifts of the vibrations at Γ with pressure", "method": {"name": "harmonic modes at Γ, from force constants by displacements in r²SCAN, in cells with 2% less and more volume, with the shape and atoms relaxed, in the same magnetic order", "program": "The DFT code, with our own scripts for the modes and their slopes", "known_error": "In our only test on a metal, Sb, the slope was nearly twice the measured one, while in 14 insulators without moments, half of 62 measured slopes, all under 10 cm⁻¹ per GPa, were met within 0.4."}, "notes": ["A Grüneisen parameter is −d ln ν/d ln V, and a slope is that times the frequency over the bulk modulus, both at zero pressure and 0 K.", "In our tests, two codes' Grüneisen parameters differed by up to 0.15 for lines above 170 cm⁻¹, and mostly by up to 0.4 for those from 90 to 150, and none under 90 was compared. For a line near 90 cm⁻¹ that pressure softens fast, they were −5.9 and −4.4.", "The k-points can move a metal's low modes far: in our tests a denser mesh raised one by half in one metal, and made a large imaginary one real in another.", "The remaining notes are on the crystal's structure and ground state.", "r²SCAN puts the magnetic metals Cr, Fe and Co too low in energy beside many of their compounds, so one that has been made can seem unstable, most of all where that element is among its competing phases.", "r²SCAN can give a metal moments that are too large, or that the real one lacks, and can choose the wrong order."], "caution": "Some of these results are doubtful; see the notes after them.", "values": {"highest_mode_slope_cm-1_per_GPa": 3.2, "highest_mode_gruneisen_parameter": 2.32, "least_gruneisen_parameter_of_modes_from_50_cm-1": 2.2, "modes": [{"frequency_cm-1": 168, "symmetry": "Eu", "allowed_in": "infrared", "gruneisen_parameter": 2.2, "slope_cm-1_per_GPa": 2.1, "kinetic_energy_and_motion": "Fe 66%, Pd 34%"}, {"frequency_cm-1": 248, "symmetry": "A2u", "allowed_in": "infrared", "gruneisen_parameter": 2.32, "slope_cm-1_per_GPa": 3.2, "kinetic_energy_and_motion": "Fe 66%, Pd 34%"}], "bulk_modulus_GPa": 179, "percent_change_of_axes_for_1_percent_of_volume": {"a": 0.35, "c": 0.3}}, "structure": {"cell": {"a": 2.706, "c": 3.738}, "sites": [["Fe", "1a", 0, 0, 0], ["Pd", "1d", 0.5, 0.5, 0.5]], "relaxed_in": "r²SCAN", "starting_structure": "a calculated one from the Materials Project"}, "ground_state": {"method": "r²SCAN", "program": "dft", "energy_above_hull_meV_per_atom": 3, "magnetic_order": "ferromagnetic"}, "notes_on_the_results": {"notes": ["If it's really a metal, free electrons largely hide the infrared lines.", "A separate calculation of its harmonic spectrum, by frozen waves, found no imaginary mode at its own wavevectors."]}, "run_times": {"this_property": ["r²SCAN relaxation in a fixed cell, 5 runs (2 atoms, 7,514 k-points, spin-polarised, 1 step): 12 to 19 s each on 16 vCPUs, summing to 81 s.", "r²SCAN finite-difference Γ-point phonons with their ground state, 3 runs (2 atoms, 6,936 k-points, spin-polarised): 28 to 59 s each on 16 vCPUs, summing to 2.3 min.", "Together these used 58 vCPU-minutes."]}}